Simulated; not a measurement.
{"material": "amorphous Tm₀.₇Al₀.₃O₁.₂₉N₀.₁₄ on GaN", "family": "amorphous insulators on GaN and silicon carbide", "design": {"channel": "GaN", "host": "Tm", "guest": "Al", "share": 0.3, "nitrogen": 0.1}, "what": "one cell of amorphous Tm₀.₇Al₀.₃O₁.₂₉N₀.₁₄", "formula": "Al13Tm31N6O57", "method": "Quenched from the melt with the learned potential PET-MAD, which also gave the vibrations, and relaxed with its cell in r²SCAN (our DFT code). The gap with vibrations is from one snapshot, so its difference from the gap at rest is noisy. A gap is at Γ. It passes over one filled level for every 20 anions, and up to as many empty ones that are spread over fewer than ten atoms. The optical permittivity is from r²SCAN in VASP.", "check_against_measurements": {"summary": "Barriers for holes were compared with 18 photoemission values from three groups, mostly of simple oxides on GaN. A change of insulator within one group's values was 0.63 eV off, against 1.03 eV for predicting no change, but among the metal oxides alone it was hardly better than predicting no change. Barriers for electrons failed the same check (1.6 eV off, no better than no change), and oxynitrides, the interface's own dipole and the other properties are unchecked.", "properties": {"barrier for holes": {"bar": "missed, with an error in a change of 0.63 eV, where 0.5 was allowed and predicting no change gives 1.03", "least_change_taken_as_resolved": "0.65 eV"}}, "failed": {"barrier for electrons": "an error in a change of 1.63 eV, against a bar of 0.50 and 1.60 for predicting no change"}}, "known_limit": "Against 12 measured cases on GaN and SiC, ten of this method's conduction edges were within about 0.8 eV, as often high as low. MgO's was about 3 eV too low, and that of an oxide of Al and Ti 1.5 eV too high. So a change in the barrier for electrons between insulators was no better than predicting none. Where our DFT code holds a lanthanide's 4f shell in the core, it uses pslibrary's PAW files with an added f projector. That projector was set by agreement with VASP, so a repeat in VASP isn't wholly independent.", "caveats": ["The learned potential treated Tm as Lu. DFT has Tm with its 4f shell in the core, so the edges leave out any 4f levels.", "By our own rule, a cell is partly crystallised if its cations' strongest Bragg peak is over half a perfect crystal's. Glassy ones have 0.15 to 0.4 of it, and some lie between.", "The hybrid's gaps of these glasses can miss those of real films by about 2 eV either way. Silica's is 9.9 eV against a measured 8.9 (Afanas'ev and Stesmans, 2000), and MgO's barriers on GaN are 2.3 eV for holes and 0.1 for electrons, against a measured 1.2 and 2.8 (Supardan and colleagues, 2019)."], "quench_ps": 14.4, "partly_crystallised": false, "density_g_cm3": 7.749, "optical_permittivity_zz": 3.776, "gap_ev": {"r2scan": 3.608, "hse06": 4.464, "dielectric_dependent_pbe0": 5.314, "dielectric_dependent_pbe0_with_vibrations": 5.284}, "cations": {"Al": {"anions_around": 4.0, "median_bond_angstrom": 1.783}, "Tm": {"anions_around": 6.419, "median_bond_angstrom": 2.278}}, "largest_force_left_ev_angstrom": 0.041, "structure_from_learned_potential": {"lattice_angstrom": [[11.206, 0.0, 0.0], [0.0, 11.206, 0.0], [0.0, 0.0, 11.206]], "sites_fractional": [["Tm", 0.7027, 0.3529, 0.0806], ["Tm", 0.9841, 0.3725, 0.878], ["Al", 0.639, 0.1006, 0.4982], ["Tm", 0.1091, 0.9893, 0.6726], ["O", 0.3842, 0.5241, 0.6003], ["Tm", 0.7161, 0.3718, 0.3577], ["Tm", 0.9922, 0.0638, 0.9423], ["Tm", 0.2869, 0.6952, 0.2515], ["O", 0.0465, 0.5473, 0.9455], ["O", 0.4921, 0.7524, 0.6973], ["O", 0.5532, 0.3913, 0.9684], ["Tm", 0.3083, 0.1814, 0.8053], ["O", 0.8421, 0.7515, 0.241], ["Tm", 0.5076, 0.9786, 0.7026], ["N", 0.41, 0.3076, 0.3914], ["O", 0.085, 0.673, 0.1912], ["O", 0.6255, 0.3967, 0.7212], ["O", 0.7121, 0.1966, 0.9728], ["O", 0.6123, 0.9812, 0.0574], ["Tm", 0.5267, 0.1444, 0.0034], ["Tm", 0.8046, 0.501, 0.6356], ["Al", 0.5763, 0.4838, 0.8444], ["O", 0.826, 0.4321, 0.9632], ["N", 0.488, 0.0122, 0.5094], ["O", 0.7905, 0.5194, 0.2007], ["Tm", 0.7595, 0.8916, 0.9662], ["Tm", 0.8112, 0.8604, 0.4008], ["Tm", 0.7065, 0.2159, 0.7773], ["O", 0.8757, 0.3277, 0.7237], ["Al", 0.2132, 0.8425, 0.4631], ["Al", 0.5455, 0.9258, 0.3798], ["O", 0.6696, 0.7348, 0.0675], ["O", 0.2956, 0.8446, 0.1096], ["O", 0.1153, 0.4294, 0.7241], ["O", 0.1797, 0.8762, 0.3089], ["O", 0.3274, 0.5072, 0.2738], ["Al", 0.7877, 0.961, 0.7015], ["O", 0.8466, 0.0199, 0.8333], ["O", 0.8245, 0.2658, 0.2182], ["Tm", 0.7377, 0.0819, 0.1917], ["Al", 0.2982, 0.9539, 0.2291], ["O", 0.6132, 0.7771, 0.393], ["O", 0.0817, 0.2248, 0.2504], ["O", 0.9368, 0.6419, 0.704], ["Al", 0.6449, 0.7142, 0.7409], ["Al", 0.3886, 0.7018, 0.8062], ["O", 0.9124, 0.7633, 0.9716], ["Tm", 0.2417, 0.4864, 0.8545], ["O", 0.5712, 0.443, 0.2136], ["N", 0.6868, 0.0137, 0.363], ["Al", 0.9561, 0.7469, 0.5892], ["O", 0.4677, 0.6593, 0.1729], ["O", 0.1007, 0.1575, 0.7788], ["O", 0.6803, 0.6409, 0.6109], ["O", 0.2344, 0.6735, 0.7769], ["Tm", 0.6515, 0.6514, 0.2458], ["Tm", 0.4212, 0.4826, 0.083], ["O", 0.3673, 0.246, 0.6417], ["O", 0.3602, 0.3077, 0.1395], ["O", 0.1237, 0.0069, 0.0699], ["N", 0.3035, 0.1095, 0.2685], ["Tm", 0.0445, 0.7137, 0.8419], ["Tm", 0.2565, 0.9254, 0.9372], ["Tm", 0.3384, 0.1392, 0.4843], ["O", 0.2541, 0.5614, 0.0419], ["Tm", 0.9504, 0.5757, 0.3237], ["Al", 0.4605, 0.448, 0.3298], ["N", 0.6865, 0.07, 0.6497], ["O", 0.9955, 0.0993, 0.5597], ["O", 0.4325, 0.5557, 0.8586], ["O", 0.2392, 0.316, 0.9278], ["O", 0.0441, 0.4394, 0.1814], ["Tm", 0.0783, 0.0849, 0.3884], ["O", 0.6886, 0.8574, 0.7809], ["Al", 0.4277, 0.2184, 0.2524], ["Al", 0.9727, 0.2968, 0.1671], ["O", 0.5696, 0.5109, 0.4264], ["Tm", 0.4908, 0.3666, 0.5743], ["N", 0.3154, 0.7194, 0.4507], ["Tm", 0.4925, 0.8252, 0.0818], ["O", 0.21, 0.9933, 0.5073], ["O", 0.6439, 0.2602, 0.4879], ["O", 0.1647, 0.2466, 0.4787], ["O", 0.9043, 0.6939, 0.4582], ["Tm", 0.2119, 0.5952, 0.5689], ["O", 0.877, 0.8794, 0.6046], ["O", 0.5751, 0.1979, 0.1893], ["Tm", 0.0, 0.8609, 0.1739], ["O", 0.5155, 0.1405, 0.8151], ["O", 0.947, 0.966, 0.3205], ["O", 0.8488, 0.4495, 0.459], ["O", 0.446, 0.9002, 0.2618], ["Tm", 0.0435, 0.27, 0.6249], ["O", 0.4156, 0.8168, 0.9071], ["O", 0.0852, 0.9001, 0.8451], ["Al", 0.1079, 0.5532, 0.0922], ["O", 0.0054, 0.2424, 0.0213], ["O", 0.3406, 0.0893, 0.9842], ["Tm", 0.4979, 0.6683, 0.5188], ["O", 0.3012, 0.9963, 0.7483], ["O", 0.1089, 0.7877, 0.5787], ["O", 0.1142, 0.5122, 0.4276], ["Tm", 0.2126, 0.1903, 0.092], ["O", 0.6778, 0.6066, 0.8525], ["Tm", 0.1991, 0.3677, 0.3379], ["Tm", 0.8101, 0.613, 0.0182], ["O", 0.8732, 0.9893, 0.0817]]}, "structure_after_r2scan": {"lattice_angstrom": [[11.086, -0.085, 0.332], [-0.085, 11.321, 0.095], [0.332, 0.095, 11.253]], "sites_fractional": [["Tm", 0.6972, 0.3492, 0.073], ["Tm", 0.984, 0.378, 0.8732], ["Al", 0.6429, 0.0998, 0.4998], ["Tm", 0.1116, 0.9882, 0.6857], ["O", 0.3712, 0.518, 0.623], ["Tm", 0.7075, 0.3737, 0.3528], ["Tm", 0.9898, 0.07, 0.9443], ["Tm", 0.2797, 0.6955, 0.263], ["O", 0.0253, 0.5521, 0.954], ["O", 0.4957, 0.757, 0.6975], ["O", 0.5511, 0.3948, 0.966], ["Tm", 0.3126, 0.1798, 0.8073], ["O", 0.8376, 0.7445, 0.2496], ["Tm", 0.5089, 0.9752, 0.7072], ["N", 0.4151, 0.3062, 0.3891], ["O", 0.0886, 0.6715, 0.1866], ["O", 0.6257, 0.4066, 0.7148], ["O", 0.7161, 0.197, 0.9543], ["O", 0.6158, 0.9777, 0.054], ["Tm", 0.5319, 0.1334, 0.9952], ["Tm", 0.8038, 0.5041, 0.6329], ["Al", 0.5856, 0.49, 0.844], ["O", 0.8142, 0.4318, 0.9427], ["N", 0.4904, 0.0122, 0.5163], ["O", 0.7907, 0.5191, 0.1887], ["Tm", 0.7658, 0.8841, 0.9608], ["Tm", 0.8106, 0.8548, 0.4048], ["Tm", 0.704, 0.2256, 0.762], ["O", 0.8801, 0.3324, 0.7141], ["Al", 0.2161, 0.8389, 0.4797], ["Al", 0.547, 0.9264, 0.3849], ["O", 0.6734, 0.732, 0.0649], ["O", 0.2971, 0.8512, 0.121], ["O", 0.1193, 0.4378, 0.7216], ["O", 0.1853, 0.8728, 0.327], ["O", 0.3218, 0.5091, 0.2775], ["Al", 0.7945, 0.9644, 0.6973], ["O", 0.8719, 0.0004, 0.8217], ["O", 0.8145, 0.2661, 0.2143], ["Tm", 0.7322, 0.0807, 0.1878], ["Al", 0.3054, 0.9532, 0.2423], ["O", 0.6088, 0.7776, 0.3949], ["O", 0.071, 0.2199, 0.2526], ["O", 0.9369, 0.6378, 0.7026], ["Al", 0.6509, 0.7201, 0.7345], ["Al", 0.3935, 0.7081, 0.8158], ["O", 0.9186, 0.7658, 0.9772], ["Tm", 0.2656, 0.4797, 0.8333], ["O", 0.5684, 0.4443, 0.2088], ["N", 0.6907, 0.0145, 0.3631], ["Al", 0.9568, 0.7477, 0.5907], ["O", 0.463, 0.6603, 0.1755], ["O", 0.1023, 0.1603, 0.7825], ["O", 0.6849, 0.6476, 0.6032], ["O", 0.2405, 0.6745, 0.7931], ["Tm", 0.6524, 0.6521, 0.2431], ["Tm", 0.4157, 0.4865, 0.0824], ["O", 0.3557, 0.2505, 0.6388], ["O", 0.3403, 0.3166, 0.1515], ["O", 0.1168, 0.011, 0.0688], ["N", 0.299, 0.1084, 0.2724], ["Tm", 0.0509, 0.7143, 0.8359], ["Tm", 0.2571, 0.9266, 0.9464], ["Tm", 0.3399, 0.1392, 0.4857], ["O", 0.2506, 0.5487, 0.025], ["Tm", 0.9476, 0.5766, 0.3216], ["Al", 0.4548, 0.4503, 0.3272], ["N", 0.6941, 0.0714, 0.6482], ["O", 0.9985, 0.0921, 0.5696], ["O", 0.4457, 0.5666, 0.8624], ["O", 0.2441, 0.3161, 0.9235], ["O", 0.0433, 0.4374, 0.1854], ["Tm", 0.0824, 0.074, 0.3897], ["O", 0.6871, 0.8618, 0.7814], ["Al", 0.4207, 0.2228, 0.2477], ["Al", 0.9689, 0.2963, 0.1702], ["O", 0.5579, 0.5129, 0.425], ["Tm", 0.4871, 0.3692, 0.5729], ["N", 0.311, 0.7115, 0.4611], ["Tm", 0.4941, 0.824, 0.0842], ["O", 0.214, 0.9894, 0.5165], ["O", 0.644, 0.2596, 0.4941], ["O", 0.164, 0.24, 0.472], ["O", 0.9389, 0.7044, 0.4507], ["Tm", 0.1957, 0.5812, 0.5743], ["O", 0.8655, 0.8696, 0.5972], ["O", 0.5671, 0.1982, 0.1735], ["Tm", 0.9942, 0.8579, 0.166], ["O", 0.515, 0.1478, 0.8072], ["O", 0.9502, 0.9597, 0.3168], ["O", 0.8315, 0.4636, 0.4479], ["O", 0.4533, 0.9028, 0.2662], ["Tm", 0.0498, 0.2629, 0.6263], ["O", 0.4219, 0.824, 0.9101], ["O", 0.0927, 0.8977, 0.8571], ["Al", 0.1053, 0.5521, 0.0868], ["O", 0.0028, 0.2494, 0.0223], ["O", 0.341, 0.092, 0.9869], ["Tm", 0.4932, 0.6675, 0.5248], ["O", 0.3047, 0.9976, 0.7554], ["O", 0.1096, 0.7901, 0.6062], ["O", 0.1071, 0.502, 0.4317], ["Tm", 0.2079, 0.1905, 0.0925], ["O", 0.6888, 0.612, 0.8424], ["Tm", 0.1919, 0.3639, 0.3306], ["Tm", 0.8174, 0.6065, 0.0084], ["O", 0.867, 0.9858, 0.0803]]}, "run_times": ["r²SCAN and HSE06 on the channel's crystal in our DFT code (4 atoms): 11 s on 16 vCPUs (Intel Xeon).", "melt, quench and vibrations of the glass with PET-MAD, 6 runs (107 atoms): 1,697 to 2,006 s each on 4 vCPUs (AMD EPYC).", "r²SCAN relaxation of the glass in our DFT code, 6 runs (107 atoms): 151 to 962 s each on 16 vCPUs (AMD EPYC, Intel Xeon).", "levels of the glass in our DFT code, once with HSE06 and twice with dielectric-dependent PBE0, 6 runs (107 atoms): 214 to 385 s each on 16 vCPUs (AMD EPYC).", "melt and quench of the insulator on the channel with PET-MAD, 10 runs (288 atoms): 825 to 2,840 s each on 16 vCPUs (AMD EPYC, Intel Xeon).", "r²SCAN relaxation of the stack in our DFT code, 10 runs (378 atoms): 427 to 749 s each on 16 vCPUs (AMD EPYC, Intel Xeon)."]}